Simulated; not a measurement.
{"series": "XPS lines: Interstitial N at the interface, for amorphous Al₂O₃ between electrodes, by the electrode", "what_changes": "the electrode. The atom with the hole differs too, as each member says", "about": "These values are gathered from the members' own records, and the series may have further members that aren't given here. A pair of members is compared in the methods that have both. The methods disagree on it if two put it in opposite orders, each by more than any stated margin, and it's otherwise too close to tell if one is within that margin. Signs are counted likewise. A percentage is null where the mean size is within the margin. Agreement between methods doesn't show that they're right.", "quantities": [{"quantity": "the change that the defect makes in an atom's Al 2p binding energy, in eV", "methods_and_checks": ["XPS binding energies by ΔSCF in VASP 6.6.1, with plane waves to 420 eV and PAW potentials, in the meta-GGA r²SCAN, the meta-GGA LAK and the GGA PBEsol, each self-consistent. A binding energy is the total energy with one core electron taken from one atom, less the ground state's, with the atoms held. The valence electrons relax about the hole. The hole is spherical and has no spin, and the other core electrons are frozen, so there are no multiplets, spin–orbit splittings, satellites or widths. The structures were relaxed beforehand in our DFT code's r²SCAN. The runs have the one k-point (¼, ¼, 0), 0.2 eV of Gaussian smearing and no spin. The electron goes to the Fermi level, so the cell stays neutral. The hole's periodic images are removed by this study's own model of a Gaussian charge between grounded plates, with the oxide's calculated optical permittivity. The metal's electrons screen the hole, partly on its own atom, whose gain is counted in the bands within about 1 eV of the Fermi level. Holes are made only in the metal and within about 5.5 Å of it, since in so small a cell a further one and its images can pull the oxide's conduction band down to the Fermi level. The defect has the lowest form that a search found near its site, from starts that were built by rule or proposed by learned potentials. It's named as it was built, and its bonds show what it became. Only a few of the added and near atoms have a hole. Most near ones were picked for a bond to an added atom or for the largest change of their potential in our DFT code, so they aren't typical. The Fermi level sets its charge. Its own images are removed by that model too, with the static permittivity and a charge that is fitted to the far atoms' levels. Each binding energy is calculated as a difference from the same line in a gas, and put on an absolute scale by the measured Al 2p at 79.33 eV in Al(C₅H₇O₂)₃ (as given in Schaaf, Lawrence Berkeley Laboratory preprint LBL-4176, 1975, on an old scale that is probably about 0.2 eV low). A shift uses no measured value. Against measurements, this study's HSE06 values (r²SCAN's at metals) were off on average by 0.32 eV (28.4%) in 55 shifts of atoms at interfaces or defects (with the right sign in 50 of the 51 of 0.3 eV or more), 0.33 eV (12.1%) in 16 shifts between layers (with the right sign in 16 of the 16 of 0.3 eV or more) and 0.42 eV (42% of a typical shift of 1 eV) in 38 lines counted from another element's or from a metal's Fermi level. Our marks are 25% with nine right signs in ten for each of the first two groups, and 0.5 eV for the third. By those, the first misses. Without GeO₂'s values, whose miss led us to change Ge's PAW file, the first group was 0.29 eV (26.6%) off, and the first misses. 49 more measured values have no calculated one. A measured peak's assignment to a bonding is itself often inferred, and some were measured on another shell, as Ga's and Ge's 3d. As a test of the frozen core, HSE06's shifts between gas molecules were set against all-electron ΔSCF in PySCF: Al 2p was, on average over 2 shifts, 0.15 eV (12%) off. Each value is one atom's, in one small model, and atoms of one bonding differ by a few tenths of an eV in a glass. The core is frozen but for the hole."], "members": [{"member": "Mo(110) with 6.2 more O per nm²: interstitial N, 1.3 Å outside the electrode's outer plane at interface 1: Al201, bonded to the added N, with bonds to three O and one N", "note": "With the defect, the added N260 has taken the site of O165, which has moved by 2.5 Å; 5 bonds beyond the defect's own atoms have formed or broken, so the changes include a rearrangement of the stack.", "r²SCAN": -0.86, "LAK": -0.88, "PBEsol": -0.77}, {"member": "TiN(001) with 5.2 more O per nm²: interstitial N, 1.0 Å outside the electrode's outer plane at interface 1: Al277, bonded to the added N, with bonds to three O and one N", "note": "With the defect, Al277 lies 1.8 Å from its own site in the clean stack; 11 bonds beyond the defect's own atoms have formed or broken, so the changes include a rearrangement of the stack.", "r²SCAN": -0.62, "LAK": -0.63, "PBEsol": -0.62}], "agreement": {"margin": 0.1, "all methods": {"on_each_member's_sign": {"agree": 2, "disagree": 0}, "on_each_pair's_order": {"agree": 1, "disagree": 0}}, "LAK against r²SCAN": {"on_each_member's_sign": {"agree": 2, "disagree": 0}, "on_each_pair's_order": {"agree": 1, "disagree": 0}, "mean_difference": -0.015, "mean_absolute_difference_as_percent_of_the_mean_size": 2.0, "mean_absolute_difference_in_changes_between_members_as_percent_of_their_mean_size": 4.2}, "PBEsol against r²SCAN": {"on_each_member's_sign": {"agree": 2, "disagree": 0}, "on_each_pair's_order": {"agree": 1, "disagree": 0}, "mean_difference": 0.045, "mean_absolute_difference_as_percent_of_the_mean_size": 6.1, "mean_absolute_difference_in_changes_between_members_as_percent_of_their_mean_size": 37.5}}}, {"quantity": "the added atom's N 1s binding energy from the Fermi level, in eV", "methods_and_checks": ["XPS binding energies by ΔSCF in VASP 6.6.1, with plane waves to 420 eV and PAW potentials, in the meta-GGA r²SCAN, the meta-GGA LAK and the GGA PBEsol, each self-consistent. A binding energy is the total energy with one core electron taken from one atom, less the ground state's, with the atoms held. The valence electrons relax about the hole. The hole is spherical and has no spin, and the other core electrons are frozen, so there are no multiplets, spin–orbit splittings, satellites or widths. The structures were relaxed beforehand in our DFT code's r²SCAN. The runs have the one k-point (¼, ¼, 0), 0.2 eV of Gaussian smearing and no spin. The electron goes to the Fermi level, so the cell stays neutral. The hole's periodic images are removed by this study's own model of a Gaussian charge between grounded plates, with the oxide's calculated optical permittivity. The metal's electrons screen the hole, partly on its own atom, whose gain is counted in the bands within about 1 eV of the Fermi level. Holes are made only in the metal and within about 5.5 Å of it, since in so small a cell a further one and its images can pull the oxide's conduction band down to the Fermi level. The defect has the lowest form that a search found near its site, from starts that were built by rule or proposed by learned potentials. It's named as it was built, and its bonds show what it became. Only a few of the added and near atoms have a hole. Most near ones were picked for a bond to an added atom or for the largest change of their potential in our DFT code, so they aren't typical. The Fermi level sets its charge. Its own images are removed by that model too, with the static permittivity and a charge that is fitted to the far atoms' levels. Each binding energy is calculated as a difference from the same line in a gas, and put on an absolute scale by the measured N 1s at 405.56 eV in NH₃ (as given in Huang, J. Chem. Theory Comput., 20, 7990, 2024). A shift uses no measured value. Against measurements, this study's HSE06 values (r²SCAN's at metals) were off on average by 0.32 eV (28.4%) in 55 shifts of atoms at interfaces or defects (with the right sign in 50 of the 51 of 0.3 eV or more), 0.33 eV (12.1%) in 16 shifts between layers (with the right sign in 16 of the 16 of 0.3 eV or more) and 0.42 eV (42% of a typical shift of 1 eV) in 38 lines counted from another element's or from a metal's Fermi level. Our marks are 25% with nine right signs in ten for each of the first two groups, and 0.5 eV for the third. By those, the first misses. Without GeO₂'s values, whose miss led us to change Ge's PAW file, the first group was 0.29 eV (26.6%) off, and the first misses. 49 more measured values have no calculated one. A measured peak's assignment to a bonding is itself often inferred, and some were measured on another shell, as Ga's and Ge's 3d. As a test of the frozen core, HSE06's shifts between gas molecules were set against all-electron ΔSCF in PySCF: N 1s was, on average over 5 shifts, 0.07 eV (2%) off. Each value is one atom's, in one small model, and atoms of one bonding differ by a few tenths of an eV in a glass. The core is frozen but for the hole."], "members": [{"member": "Mo(110) with 6.2 more O per nm²: interstitial N, 1.3 Å outside the electrode's outer plane at interface 1: N260, added, with bonds to three Mo and one Al", "note": "With the defect, the added N260 has taken the site of O165, which has moved by 2.5 Å; 5 bonds beyond the defect's own atoms have formed or broken, so the changes include a rearrangement of the stack.", "r²SCAN": 396.46, "LAK": 396.3, "PBEsol": 396.81}, {"member": "TiN(001) with 5.2 more O per nm²: interstitial N, 1.0 Å outside the electrode's outer plane at interface 1: N313, added, with bonds to two Ti, one Al and one N", "note": "With the defect, Al277 lies 1.8 Å from its own site in the clean stack; 11 bonds beyond the defect's own atoms have formed or broken, so the changes include a rearrangement of the stack.", "r²SCAN": 397.5, "LAK": 397.45, "PBEsol": 397.7}], "agreement": {"margin": 0.1, "all methods": {"on_each_member's_sign": {"agree": 2, "disagree": 0}, "on_each_pair's_order": {"agree": 1, "disagree": 0}}, "LAK against r²SCAN": {"on_each_member's_sign": {"agree": 2, "disagree": 0}, "on_each_pair's_order": {"agree": 1, "disagree": 0}, "mean_difference": -0.105, "mean_absolute_difference_as_percent_of_the_mean_size": 0.0, "mean_absolute_difference_in_changes_between_members_as_percent_of_their_mean_size": 10.6}, "PBEsol against r²SCAN": {"on_each_member's_sign": {"agree": 2, "disagree": 0}, "on_each_pair's_order": {"agree": 1, "disagree": 0}, "mean_difference": 0.275, "mean_absolute_difference_as_percent_of_the_mean_size": 0.1, "mean_absolute_difference_in_changes_between_members_as_percent_of_their_mean_size": 14.4}}}]}